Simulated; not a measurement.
{"formula": "Ba(AsF6)(BF4)", "space_group": "Pnma", "property": "refractive index and optical absorption", "method": {"name": "r²SCAN by independent particles, moved to HSE06's gap, without excitons, local fields, phonons or spin–orbit coupling", "program": "dft", "known_error": "In our tests on 54 crystals with direct gaps over 1.2 eV, it missed the refractive index measured below the gap by 3% on average, while Abbe numbers were about a quarter too high, and absorption near the edge was often only half the measured."}, "notes": ["The onsets rest on HSE06's gap, which is too narrow in such halides, and leave out excitons, which lower a real edge and so take back part of that error. In our tests on five, that gap lay from 1.5 eV under the measured edge of absorption to 0.3 above it.", "The remaining notes are on the crystal's structure and ground state.", "The gap of a halide in r²SCAN is typically 25 to 35% too narrow, by our tests."], "structure": {"cell": {"a": 10.519, "b": 6.346, "c": 11.949}, "sites": [["Ba", "4c", 0.2372, 0.25, 0.1105], ["B", "4c", 0.3602, 0.25, 0.4281], ["As", "4c", 0.4818, 0.25, 0.8009], ["F", "4c", 0.0773, 0.25, 0.815], ["F", "4c", 0.3245, 0.25, 0.3153], ["F", "4c", 0.3864, 0.25, 0.9202], ["F", "4c", 0.4927, 0.25, 0.4353], ["F", "8d", 0.0757, 0.0552, 0.6368], ["F", "8d", 0.115, 0.5555, 0.2427], ["F", "8d", 0.1888, 0.571, 0.9807]], "relaxed_in": "r²SCAN", "starting_structure": "a calculated one from the Materials Project"}, "values": {"refractive_index_at_long_wavelengths": 1.38, "electronic_permittivity": 1.9, "refractive_index_at_589_nm": 1.38, "refractive_index_at_589_nm_by_polarisation": {"along a": 1.38, "along b": 1.38, "along c": 1.39}, "birefringence_at_long_wavelengths": 0.002, "birefringence_at_589_nm": 0.002, "abbe_number": 110, "onset_of_direct_absorption_at_1_per_μm_eV": 8.91, "onset_above_band_gap_eV": 0.76, "onset_of_direct_absorption_at_10_per_μm_eV": 9.3, "direct_absorption_at_589_nm_per_μm": 0, "efficiency_of_an_ideal_solar_cell_0.5_μm_thick_by_direct_absorption_percent": 0.0}, "ground_state": {"method": "r²SCAN", "program": "dft", "energy_above_hull_meV_per_atom": 0, "magnetic_order": "none"}, "notes_on_the_results": {"notes": ["Every transition is moved up by 1.58 eV, which makes the least direct gap 8.15 eV, as in HSE06. That is also its band gap.", "The transition across r²SCAN's least direct gap, at Γ, is forbidden or nearly so: its Kane energy 2|p|²/m is under 0.01 eV. The first transition at that point whose mean Kane energy is 1 eV or more lies 0.91 eV higher.", "Direct absorption that is under 1 per μm, but can still matter in a thick piece, begins at the least direct gap of 8.15 eV.", "Some polarisation reaches 1 per μm at 8.65 eV, and at 9.05 eV all of them do, a spread of 0.40 eV. By axis, it is first reached at 8.92 eV along a, 8.85 eV along b and 8.65 eV along c. In between, the strongest absorption falls back to 0.74 per μm, at 8.80 eV.", "Up to 15 eV, the mean ε₂, smoothed, has peaks of 1.1 at 9.8 eV, 3.4 at 13.3 eV and 1.8 at 14.5 eV."]}, "run_times": {"this_property": ["HSE06 single point with band energies (52 atoms, 12 k-points, bands at 6 k-points): 54 s on 32 vCPUs (AMD EPYC).", "r²SCAN single point with independent-particle optics, 2 runs (52 atoms, 24 k-points): 38 s (1 k-point for the optics, 141 empty bands) and 15 min (209 empty bands) on 16 vCPUs (AMD EPYC).", "Together these used 4.7 vCPU-hours."]}}